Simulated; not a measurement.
{"formula": "Cs2TaI2Br4", "space_group": "I4/mmm", "property": "relaxed structure and formation energy", "method": {"name": "r²SCAN+rVV10", "program": "dft"}, "notes": ["A learned potential took the relaxation's first steps, and DFT finished it. No distortion of lower symmetry was looked for, except any that an order of spins or orbitals brings, so the crystal may be unstable against one.", "The values with spin–orbit coupling rest on a further run, with no atom moved and the spins started along c. All the others leave it out.", "The hull is built from a list of measured and predicted phases of these elements, in the same method. Most of those were relaxed by a learned potential and then loosely by DFT, which in a few left the potential's cell as it was.", "In our tests the cohesive energies of 22 transition metals missed by 0.4 eV per atom on average, and a compound carries its elements' errors in proportion.", "The formation energy is relative to bcc Cs, bcc Ta, solid I₂ and solid Br₂.", "Our list of phases has no other structure of this formula, so none was compared.", "Without a U, the gap in r²SCAN+rVV10 of a compound with moments on an open d shell can be several times too narrow.", "The magnetic orders were compared without spin–orbit coupling, which is strong on Ta, and can change which is lowest.", "r²SCAN+rVV10 can choose the wrong magnetic order, or give one to a crystal that really has none."], "caution": "Some of these results are doubtful; see the notes after them.", "structure": {"cell": {"a": 7.782, "c": 10.993}, "sites": [["Cs", "4d", 0, 0.5, 0.25], ["Ta", "2a", 0, 0, 0], ["I", "4e", 0, 0, 0.2557], ["Br", "8h", 0.2331, 0.2331, 0]], "relaxed_in": "r²SCAN+rVV10", "before_relaxation": {"source": "a calculated one from the Alexandria database", "space_group": "I4/mmm", "cell": {"a": 8.052, "c": 11.395}, "sites": [["Cs", "4d", 0, 0.5, 0.25], ["Ta", "2a", 0, 0, 0], ["I", "4e", 0, 0, 0.2482], ["Br", "8h", 0.2267, 0.2267, 0]]}}, "values": {"formation_energy_eV_per_atom": -1.419, "energy_above_hull_meV_per_atom": 3, "cohesive_energy_eV_per_atom": 3.5, "band_gap_eV": 0.09, "gap_is_direct": false, "least_direct_gap_eV": 0.17, "density_g_per_cm3": 5.09, "volume_Å3_per_atom": 36.98, "magnetic_order": "ferromagnetic", "kind_of_order_is_decided_in_this_method": false, "net_moment_μB_per_formula_unit": 1.0, "formation_energy_with_spin_orbit_eV_per_atom": -1.414, "band_gap_with_spin_orbit_eV": 0.09, "dimensions_of_bonding": 3, "is_polar": false, "nearest_neighbours_Å": {"Ta–Br": 2.57, "Ta–I": 2.81, "Cs–I": 3.89}, "neighbours": {"Cs": "4 I at 3.89 Å and 8 Br at 3.89 Å [CsI₄Br₈ cuboctahedron]", "Ta": "4 Br at 2.57 Å and 2 I at 2.81 Å [TaBr₄I₂ octahedron]", "I": "1 Ta at 2.81 Å and 4 Cs at 3.89 Å", "Br": "1 Ta at 2.57 Å and 4 Cs at 3.89 Å"}, "lowest_mixture_of_other_formulas": [{"formula": "Cs2TaBr6", "space_group": "Fm-3m", "share_of_atoms": 0.667, "formation_energy_eV_per_atom": -1.569, "structure_is_by_analogy": true}, {"formula": "Cs2TaI6", "space_group": "I4/mmm", "share_of_atoms": 0.333, "formation_energy_eV_per_atom": -1.13, "structure_is_by_analogy": true}], "energy_above_that_mixture_meV_per_atom": 3}, "notes_on_the_results": {"notes": ["Another state ties with parallel spins, which are shown by convention.", "The magnetic order is undecided, since the lowest states are too close to rank with confidence. The spins lie 7.8 Å or more apart and hardly couple, so they would be paramagnetic at all but the lowest temperatures.", "A distortion to a lower symmetry strains the crystal by up to 0.2% and shifts atoms by up to 0.02 Å, which is averaged out in the structure that is given.", "The band gap is indirect, from the zone-boundary point k = (0, 0, 1) to Γ. Both edges of the gap belong to the majority spin. The least direct gap within one spin lies at the zone-boundary point k = (0, 0, 1). Here k is in the reciprocal axes of the conventional cell.", "Spin–orbit coupling changes the gap by at most a third, and on average narrows the direct gaps by under a third of the least one, so the bands are taken not to be inverted by it."], "on_the_method": {"known_error": "On compounds with a large volume per atom in our tests, it missed measured formation enthalpies by 0.06 eV per atom and volumes by 1.7% on average. Its competing phases and elements may have used any of our builds. Put on one zero, their energies agreed within 0.13 meV per atom in nine of ten, but about one magnetic run in fifty ended in another state."}}, "run_times": {"relaxation_and_ground_state": ["The learned potential PET-MAD, first guess at the structure, which DFT may not use (9 atoms): 9 s on 4 vCPUs (AMD EPYC).", "r²SCAN+rVV10 single point, 9 runs (9 atoms): from 5 s (75 k-points, light settings) to 26 s (96 k-points, spin-polarised, light settings) on 4 vCPUs, summing to 1.8 min.", "r²SCAN+rVV10 single point, 6 runs (spin-polarised): from 9 s (18 atoms, 36 k-points, light settings) to 17 s (18 atoms, 72 k-points) on 16 vCPUs (Intel Xeon), summing to 82 s.", "r²SCAN+rVV10 relaxation, 7 runs (spin-polarised): from 7 s (9 atoms, 5×5×5 k-mesh, 2 steps) to 32 s (18 atoms, 72 k-points, 6 steps) on 16 vCPUs, summing to 1.9 min.", "r²SCAN+rVV10 single point (18 atoms, 54 k-points, spin-polarised, light settings): 9 s on 16 vCPUs (AMD EPYC).", "r²SCAN+rVV10 single point with band energies, 3 runs (9 atoms, 5×5×5 k-mesh, spin-polarised): from 11 s (bands at 17 k-points) to 19 s (bands at 93 k-points) on 16 vCPUs, summing to 41 s.", "r²SCAN+rVV10 single point with band energies (9 atoms, 48 k-points, bands at 12 k-points, spin-polarised): 31 s on 4 vCPUs (Intel Xeon).", "r²SCAN+rVV10+SOC single point with band energies, 2 runs (9 atoms, 48 k-points): 14 s (with a search for the band edges over many further k-points) and 35 s (bands at 12 k-points) on 16 vCPUs.", "Together these used 89 vCPU-minutes."]}}